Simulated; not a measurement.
{"formula": "Ba2FeIr3O12", "space_group": "R-3m", "property": "orbital make-up of the electronic states", "method": {"name": "r²SCAN, with Löwdin's projections of the states", "program": "our DFT code", "known_error": "In our tests on 61 crystals, our DFT code and VASP agreed within 0.05 eV on a centre and 1 point on a share nine times in ten, but another choice of orbitals often changes a share by 10 to 60% of itself, and typically moves a centre by 0.1 eV, or by 0.3 for an early metal's d and 0.7 for a metal's p."}, "notes": ["Our DFT code projects the states on free atoms' orbitals, made orthogonal by Löwdin's method, and our own script averages over energy, so counts and shares are approximate.", "A shell's centre is the mean energy of the middle 80% of its filled states, over all its element's atoms, and its marks are the means around their 10% and 90% points. Its count includes its share of the bonds, so a formally empty shell has one too.", "What a shell has below the lowest energy that is counted, as in the 2s bands of N, O and F, is left out, so its count can be short.", "Energies are from the Fermi level, and states are counted down to −12 eV, or −17 for Ba 5p. A shell may have gaps between its marks, so its centre is a mean and needn't be a level. Weight in a distant band can pull a mark far out, and the centre too.", "Densities of states are of both spins, and are converged to about 5%, except beside narrow peaks and in dips. Those at the Fermi level are averaged over about 0.1 eV, so beside a steep edge they take in its tail.", "The rest of the states lies in shells that aren't named, such as most elements' outer s, or in no orbital, as between the atoms. Most metals' empty p shells aren't projected on, so their neighbours' counts and shares take in part of that weight.", "The empty d shell of Ba is projected on for the shares, and not for the counts.", "The d shell of Ba is wide enough to take in part of the neighbours' states, so its weight at the Fermi level can be too high.", "These states are calculated without spin–orbit coupling, which would split Ba 5p and Ir 5d.", "The remaining notes are on the crystal's structure and ground state.", "Without a U, r²SCAN can turn an insulating oxide or halide with moments into a metal.", "The magnetic orders were compared without spin–orbit coupling, which is strong on Ir, and can change which is lowest.", "r²SCAN can give a metal moments that are too large, or that the real one lacks, and can choose the wrong order."], "caution": "The crystal's structure or ground state is in some doubt; see the notes after the results.", "values": {"filled_shells": {"Ba 5p": {"electrons_per_atom": 5.9, "centre_eV": -12.51, "lower_mark_eV": -12.7, "upper_mark_eV": -12.4}, "Fe 3d": {"electrons_per_atom": 5.7, "centre_eV": -4.92, "lower_mark_eV": -7.4, "upper_mark_eV": -1.6}, "Ir 5d": {"electrons_per_atom": 6.3, "centre_eV": -4.43, "lower_mark_eV": -7.7, "upper_mark_eV": -0.5}, "O 2p": {"electrons_per_atom": 4.9, "centre_eV": -3.88, "lower_mark_eV": -7.3, "upper_mark_eV": -1.2}}, "states_at_the_fermi_level_per_eV_per_atom": 0.23, "mean_states_per_eV_per_atom_in_ranges_from_the_fermi_level": {"−1.5 to 0 eV": 0.48, "−0.3 to 0 eV": 0.31, "0 to 0.3 eV": 0.29, "0 to 1.5 eV": 0.38}, "shares_at_the_fermi_level_percent": {"O 2p": 47, "Ir 5d": 46, "Fe 3d": 2, "Ba 5d": 2, "the rest": 3}, "states_at_the_fermi_level_per_eV_per_atom_of_its_element": {"Ba 5d": 0.037, "Fe 3d": 0.092, "Ir 5d": 0.63, "O 2p": 0.16}}, "structure": {"cell": {"a": 7.031, "c": 16.877}, "sites": [["Ba", "6c", 0, 0, 0.3556], ["Fe", "3a", 0, 0, 0], ["Ir", "9d", 0.5, 0, 0.5], ["O", "18h", 0.1271, 0.8729, 0.9418], ["O", "18h", 0.1343, 0.8657, 0.2022]], "relaxed_in": "r²SCAN", "starting_structure": "a calculated one from the Alexandria database"}, "ground_state": {"method": "r²SCAN", "program": "our DFT code", "energy_above_hull_meV_per_atom": 37, "magnetic_order": "ferrimagnetic", "kind_of_order_is_decided_in_this_method": false}, "notes_on_the_results": {"notes": ["Within 1.5 eV of the Fermi level the density of states, per eV and atom and averaged over about 0.1 eV, is highest (0.77) at −0.40 eV. It stays above half of that from −1.08 to −0.23 eV. Within 1.5 eV of the Fermi level it is lowest (0.049) at +1.20 eV.", "The remaining notes are on the crystal's structure and ground state.", "The crystal's relaxation moved far from the starting structure.", "The magnetic order is undecided, since the lowest states are too close to rank with confidence.", "Spin–orbit coupling takes the ground state's density of states at the Fermi level from 0.23 to 0.29 per eV per atom."]}, "run_times": {"this_property": ["Our DFT code, r²SCAN single point with density of states, 2 runs (18 atoms, 6×6×6 k-mesh, 12×12×12 k-mesh for the density of states, spin-polarised): 84 to 85 s each on 16 vCPUs (Intel Xeon).", "Of these, the runs added for the analysis of the shells (methods run: r²SCAN) used 23 vCPU-minutes.", "Of these, the runs added for the analysis of the Fermi level (methods run: r²SCAN) used 22 vCPU-minutes.", "A calculation may also rest on runs that weren't added for it."]}}